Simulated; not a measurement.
{"formula": "Sr6Ag2S", "space_group": "P2_1/c", "property": "plasma frequency and Fermi velocity", "method": {"name": "r²SCAN", "program": "The DFT code and BoltzTraP2 26.3.1", "known_error": "In our tests on 28 metals, its plasma frequencies missed the measured ones by 13% in the median and were mostly too high, most of all in the magnets Fe and FeSn, at 1.7 and 2.6 times the measured."}, "notes": ["BoltzTraP2 interpolated the bands from 1692 irreducible k-points. The sums over the Fermi surface are at 300 K, without spin–orbit coupling. The plasma frequency is Drude's, unscreened. All electrons are taken to have one mean free path λ, which isn't calculated. Correlations that make electrons heavier are left out."], "values": {"plasma_frequency_eV": 2.0, "rms_fermi_velocity_1e5_m_per_s": 2.82, "resistivity_times_mean_free_path_1e-16_ohm_m2": 37.4, "lowest_plasma_frequency_eV": 1.88, "highest_plasma_frequency_eV": 2.11, "resistivity_times_mean_free_path_along_best_axis_1e-16_ohm_m2": 33.9, "resistivity_times_mean_free_path_along_worst_axis_1e-16_ohm_m2": 41.1}, "structure": {"cell": {"a": 7.516, "b": 8.387, "c": 13.285, "beta": 123.09}, "sites": [["Sr", "4e", 0.1013, 0.0417, 0.2468], ["Sr", "4e", 0.2319, 0.6859, 0.0686], ["Sr", "4e", 0.389, 0.1803, 0.0646], ["Ag", "4e", 0.306, 0.1098, 0.7594], ["S", "2a", 0, 0, 0]], "relaxed_in": "r²SCAN", "starting_structure": "a calculated one from the Alexandria database"}, "ground_state": {"method": "r²SCAN", "program": "dft", "energy_above_hull_meV_per_atom": 59, "magnetic_order": "none"}, "notes_on_the_results": {"notes": ["The plasma frequency is 2.11 eV at 14° from c, 1.99 along b and 1.88 at 14° from the normal to the bc plane, with a root mean square of 2.00. On their own k-mesh, these sums have 0.75 states per eV and atom at the Fermi level.", "The resistivity times λ is 33.9 × 10⁻¹⁶ Ω m² at 15° from the normal to the ab plane, 37.9 along b and 41.1 at 15° from a, with a harmonic mean of 37.4."]}, "run_times": {"this_property": ["r²SCAN single point with band energies, 10 runs (18 atoms, 72 k-points): from 20 s (bands at 95 k-points) to 70 s (bands at 846 k-points) on 16 vCPUs, summing to 7.3 min.", "BoltzTraP2, band interpolation and Boltzmann transport, 5 runs (18 atoms): from 2 s (9 bands, 39 irreducible k-points) to 11 s (10 bands, 1,692 irreducible k-points) on 4 vCPUs (Intel Xeon), summing to 22 s.", "Together these used 2.0 vCPU-hours."]}}